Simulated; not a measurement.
{"series": "(CH3)2NNH2* → CH3N(CH2)NH2* + H* on Mo(110)", "what_changes": "the layer that covers the face", "about": "These values are gathered from the members' own records, and the series may have further members that aren't given here. A pair of members is compared in the methods that have both. The methods disagree on it if two put it in opposite orders, each by more than any stated margin, and it's otherwise too close to tell if one is within that margin. Signs are counted likewise. A percentage is null where the mean size is within the margin. Agreement between methods doesn't show that they're right.", "quantities": [{"quantity": "the top above the free molecule, in eV", "methods_and_checks": ["Plane-wave PAW DFT. rev-vdW-DF2 made the structures and vibrations, from starts that learned potentials proposed, and r²SCAN+rVV10, optB88-vdW and RPBE are single points on those structures. optB88-vdW is close kin to rev-vdW-DF2, so their agreement shows little. RPBE has no dispersion, so it binds large fragments too weakly, to the slab and to each other. A star marks what is adsorbed. Energies are electronic, with no zero-point energy unless they say so. PET-MAD ran with D3 dispersion. A covered cell keeps its whole layer, and no barrier to getting through that is counted. Against 15 barriers of small molecules on Ru, Rh, Ir and NiAl, derived from measurements (three are those of functionals that match molecular beams, one of them RPBE), the mean absolute error was 0.41 eV (46% of the mean size) in rev-vdW-DF2, 0.50 (55%) in r²SCAN+rVV10, 0.35 (39%) in optB88-vdW and 0.16 (18%) in RPBE. On average rev-vdW-DF2 put the 7 from the gas 0.56 eV (77%) too low, the 5 splittings on the surface 0.29 eV (31%) too low and the 3 recombinations 0.28 eV (22%) too high. In rev-vdW-DF2, 29 differences between them of over 0.2 eV (0.87 on average) were 58% off, and 86% had the right sign. So rev-vdW-DF2 missed our pass mark (0.2 eV and 25%, with differences under 50% off and 85% right in sign). RPBE met it. Trends between faces are barely tested. No measured case had a halogen, a precursor or a large ligand, or was on Mo or a silicide. That check is of clean faces. Among spectators only two values were checked, water's binding among O on Ru and CO's barrier to burning among O on Rh (with 0.44 of a layer, against the measured 0.5), and the mean absolute error was 0.18 eV (20% of the mean size) in rev-vdW-DF2, 0.33 (37%) in r²SCAN+rVV10, 0.18 (21%) in optB88-vdW and 0.27 (30%) in RPBE. These are too few for a pass."], "members": [{"member": "none", "rev-vdW-DF2": -1.28, "r²SCAN+rVV10": -1.46, "optB88-vdW": -1.22, "RPBE": 0.02}, {"member": "PhMe*, 2 in the cell, or 1.1 a nm² (PhMe is toluene, C7H8)", "note": "Its own record lists doubts.", "rev-vdW-DF2": -1.09, "r²SCAN+rVV10": -1.22, "optB88-vdW": -1.05, "RPBE": 0.27}, {"member": "C6H6*, 3 in the cell, or 1.7 a nm² (C6H6 is benzene, C6H6)", "note": "Its own record lists doubts.", "rev-vdW-DF2": -1.0, "r²SCAN+rVV10": -1.13, "optB88-vdW": -0.96, "RPBE": 0.53}, {"member": "PhEt*, 3 in the cell, or 1.7 a nm² (PhEt is ethylbenzene, C8H10)", "note": "Its own record lists doubts.", "rev-vdW-DF2": -0.96, "r²SCAN+rVV10": -1.08, "optB88-vdW": -0.94, "RPBE": 0.57}, {"member": "CH2CHCHCH2*, 2 in the cell, or 1.8 a nm²", "note": "Its own record lists doubts. ", "rev-vdW-DF2": -1.02, "r²SCAN+rVV10": -1.16, "optB88-vdW": -1.02, "RPBE": 0.38}, {"member": "(Cp)*, 4 in the cell, or 2.3 a nm² (Cp is cyclopentadienyl, C5H5)", "note": "Its own record lists doubts.", "rev-vdW-DF2": -0.72, "r²SCAN+rVV10": -0.88, "optB88-vdW": -0.67, "RPBE": 1.12}, {"member": "(EtCp)*, 4 in the cell, or 2.3 a nm² (EtCp is ethylcyclopentadienyl, C7H9)", "note": "Its own record lists doubts.", "r²SCAN+rVV10": -0.36, "optB88-vdW": -0.06, "RPBE": 2.13}, {"member": "acac*, 4 in the cell, or 2.3 a nm² (acac is acetylacetonate, C5H7O2)", "note": "Its own record lists doubts. ", "rev-vdW-DF2": -0.72, "r²SCAN+rVV10": -0.88, "optB88-vdW": -0.62, "RPBE": 1.22}, {"member": "CH2CHCH2*, 3 in the cell, or 2.7 a nm²", "note": "Its own record lists doubts.", "rev-vdW-DF2": -0.59, "r²SCAN+rVV10": -0.71, "optB88-vdW": -0.59, "RPBE": 0.94}, {"member": "(CH3)3CN*, 5 in the cell, or 2.9 a nm²", "note": "Its own record lists doubts.", "rev-vdW-DF2": -0.11, "r²SCAN+rVV10": -0.27, "optB88-vdW": -0.08, "RPBE": 2.01}, {"member": "PF3*, 4 in the cell, or 3.6 a nm²", "note": "Its own record lists doubts.", "rev-vdW-DF2": -1.59, "r²SCAN+rVV10": -1.74, "optB88-vdW": -1.61, "RPBE": 0.02}, {"member": "N(CH3)2*, 5 in the cell, or 4.5 a nm²", "note": "Its own record lists doubts. ", "rev-vdW-DF2": 0.41, "r²SCAN+rVV10": 0.26, "RPBE": 2.29}, {"member": "Br*, 6 in the cell, or 5.3 a nm²", "note": "Its own record lists doubts.", "rev-vdW-DF2": -0.59, "r²SCAN+rVV10": -0.71, "optB88-vdW": -0.59, "RPBE": 0.99}, {"member": "I*, 6 in the cell, or 5.3 a nm²", "note": "Its own record lists doubts.", "rev-vdW-DF2": -0.1, "r²SCAN+rVV10": -0.19, "optB88-vdW": -0.06, "RPBE": 1.63}, {"member": "Cl*, 9 in the cell, or 8.0 a nm²", "note": "Its own record lists doubts.", "rev-vdW-DF2": 0.56, "r²SCAN+rVV10": 0.56, "optB88-vdW": 0.56, "RPBE": 2.39}, {"member": "CO*, 12 in the cell, or 10.7 a nm²", "note": "Its own record lists doubts.", "rev-vdW-DF2": -0.01, "r²SCAN+rVV10": -0.2, "optB88-vdW": 0.17, "RPBE": 2.28}, {"member": "F*, 12 in the cell, or 10.7 a nm²", "note": "Its own record lists doubts. ", "rev-vdW-DF2": -1.26, "r²SCAN+rVV10": -1.35, "optB88-vdW": -1.23}, {"member": "NH*, 12 in the cell, or 10.7 a nm²", "rev-vdW-DF2": 0.34, "r²SCAN+rVV10": 0.21, "RPBE": 1.8}, {"member": "O*, 12 in the cell, or 10.7 a nm²", "note": "Its own record lists doubts. ", "r²SCAN+rVV10": -0.51, "optB88-vdW": -0.36, "RPBE": 1.37}]}]}